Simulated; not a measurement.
{"formula": "Pt2AgSn", "space_group": "Fm-3m", "property": "Bader charges", "method": {"name": "r²SCAN, with Bader's analysis of the density", "program": "our DFT code", "known_error": "In our tests on over 100 crystals, our DFT code's and VASP's mean charges of an element differed by 0.01 e in the median, and by about 0.3 e at most, in perchlorates, where our DFT code's match a calculation with all the electrons."}, "notes": ["A Bader charge is not an oxidation state: in a salt it's usually smaller, and in an alloy it also counts how the atoms share the space.", "Our own script averages the atoms' charges, and gives any maximum of the density on a bond between two like atoms of a non-metal or metalloid to those atoms.", "Electrons between the atoms, as in an electride, count as an atom's unless the density has a maximum there.", "The values leave out spin–orbit coupling."], "structure": {"cell": {"a": 6.47}, "sites": [["Pt", "8c", 0.25, 0.25, 0.25], ["Ag", "4a", 0, 0, 0], ["Sn", "4b", 0.5, 0.5, 0.5]], "relaxed_in": "r²SCAN", "starting_structure": "a calculated one from the Alexandria database"}, "values": {"mean_charges_e": {"Pt": -0.62, "Ag": 0.21, "Sn": 1.03}, "mean_basin_volumes_Å3": {"Pt": 19.1, "Ag": 14.6, "Sn": 15.0}}, "ground_state": {"method": "r²SCAN", "program": "our DFT code", "energy_above_hull_meV_per_atom": 116, "magnetic_order": "none"}, "run_times": {"this_property": ["Our DFT code, r²SCAN single point with Bader charges (4 atoms, 15×15×15 k-mesh): 19 s on 4 vCPUs (Intel Xeon)."]}}